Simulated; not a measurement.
{"formula": "TlSnBrF2", "space_group": "P2_1/m", "property": "spin–orbit splittings at the band edges", "method": {"name": "r²SCAN with spin–orbit coupling", "program": "dft", "known_error": "In our tests on 11 semiconductors with no atom heavier than tellurium, r²SCAN's split-off energies were typically 5% under the measured ones (in Carrier and Wei, arXiv:cond-mat/0403409), while its gaps are usually too narrow, and its spin splittings have had only one test against measurement (Sakano et al., arXiv:1205.3005)."}, "notes": ["The bands, and so the gap, were made self-consistent with spin–orbit coupling, with no atom moved.", "The crystal has an inversion, which with time reversal keeps every level twofold, so no band's spins are split.", "Coordinates of k are in the reciprocal axes of the conventional cell.", "The remaining notes are on the crystal's structure and ground state.", "Without spin–orbit coupling, the gap in r²SCAN+rVV10 of a halide of Tl or Pb is typically about 10% too narrow.", "With spin–orbit coupling a gap in r²SCAN+rVV10 is usually too narrow, so it needn't be nearer the real one than the gap without."], "caution": "The crystal's structure or ground state is in some doubt; see the notes after the results.", "structure": {"cell": {"a": 6.233, "b": 4.334, "c": 9.058, "beta": 101.3}, "sites": [["Tl", "2e", 0.1816, 0.25, 0.4254], ["Sn", "2e", 0.2059, 0.25, 0.9248], ["Br", "2e", 0.6053, 0.25, 0.2996], ["F", "2e", 0.9386, 0.25, 0.0562], ["F", "2e", 0.9537, 0.25, 0.7447]], "relaxed_in": "r²SCAN+rVV10", "starting_structure": "a calculated one from the Alexandria database"}, "values": {"r²SCAN_gap_without_the_coupling_eV": 3.02, "r²SCAN_gap_with_the_coupling_eV": 2.85, "valence_top_at": "near k = (0.44, 0, −0.33)", "conduction_bottom_at": "near k = (0.5, 0.46, 0)", "valence_spin_splitting_meV": 0, "valence_spin_splitting_coefficient_α_eV_Å": 0, "conduction_spin_splitting_meV": 0, "conduction_spin_splitting_coefficient_α_eV_Å": 0}, "ground_state": {"method": "r²SCAN+rVV10", "program": "dft", "energy_above_hull_meV_per_atom": 33, "magnetic_order": "none"}, "notes_on_the_results": {"notes": ["Without the coupling, neither edge is a threefold level that lies clear of the other bands, so no split-off energy is given.", "The remaining notes are on the crystal's structure and ground state.", "The crystal's relaxation moved far from the starting structure."]}, "run_times": {"this_property": ["r²SCAN single point, 2 runs (10 atoms): 8 s (36 k-points) and 20 s (168 k-points) on 4 vCPUs (Intel Xeon).", "r²SCAN single point with band energies (10 atoms, 36 k-points, bands at 109 k-points): 6 s on 16 vCPUs (Intel Xeon).", "r²SCAN single point with band energies, 2 runs (10 atoms, 36 k-points): 13 s (bands at 26 k-points) and 13 s (bands at 20 k-points) on 4 vCPUs (Intel Xeon).", "r²SCAN+SOC single point with band energies (10 atoms, 36 k-points, with a search for the band edges over many further k-points): 16 s on 16 vCPUs (Intel Xeon).", "Together these used 9.5 vCPU-minutes."]}}